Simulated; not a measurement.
{"formula": "TiO2", "space_group": "I4_1/amd", "property": "relaxed structure and ground state", "method": {"name": "rVV10", "program": "VASP 6.6.1", "in_general": "The crystal is relaxed with density functional theory in VASP, a plane-wave PAW code, using rVV10, a nonlocal van der Waals functional, with spin. DFT starts from a learned potential's guess (PET-MAD or PET-OMat) where that lies near the starting structure, and from the starting structure too where the guess goes far. A few collinear magnetic orders are tried wherever a moment survives, and the relaxation keeps the starting symmetry unless such an order lowers it. All this is at 0 K, for perfectly ordered crystals, without zero-point energy, spin–orbit coupling or a Hubbard U. VASP gives the energies, forces and stresses, and our own optimiser moves the atoms and the cell, with the stress corrected for the finite cutoff."}, "values": {"volume_Å3_per_atom": 11.75, "density_g_per_cm3": 3.76, "formation_energy_eV_per_atom": -3.247, "band_gap_eV": 2.03, "least_direct_gap_eV": 2.37, "magnetic_order": "none"}, "structure": {"origin_choice": 2, "cell": {"a": 3.817, "c": 9.681}, "sites": [["Ti", "4a", 0, 0.75, 0.125], ["O", "8e", 0, 0.25, 0.0828]], "relaxed_in": "rVV10", "starting_structure": "a measured one from the Crystallography Open Database", "before_relaxation": {"space_group": "I4_1/amd", "origin_choice": 2, "cell": {"a": 3.785, "c": 9.52}, "sites": [["Ti", "4a", 0, 0.75, 0.125], ["O", "8e", 0, 0.25, 0.0852]]}}, "measured": ["Measured at 298 K: a = 3.785 Å and c = 9.520 Å (Rezaee et al., CrystEngComm, 2011; COD 7206075). The relaxed volume is 3.4% larger. In the measured cell, the relaxed fractional coordinates put every atom within 0.03 Å of its measured place."], "notes_on_the_results": {"notes": ["Relaxed TiO₂: space group I4_1/amd, 6 atoms in the primitive cell, 11.75 Å³ per atom, 3.76 g/cm³", "Neighbours: Ti has 6 O (4 at 1.95 and 2 at 2.01 Å) [TiO₆ octahedron, angles 78 to 102°]. O has 3 Ti (2 at 1.95 and 1 at 2.01 Å). The shortest Ti–Ti distance is 3.08 Å.", "Formation energy: −3.247 eV per atom, from hcp Ti (space group P6_3/mmc) and O₂ molecules.", "Magnetism: no moments survive from a start with parallel spins.", "Band gap (rVV10): 2.03 eV, indirect, from a point near k = (0.44, 0.44, 0) to Γ. The least direct gap is 2.37 eV, at a point near k = (0, 0, 0.56). Here k is in the reciprocal axes of the conventional cell."]}, "run_times": {"this_calculation": ["VASP, rVV10 single point, 2 runs (6 atoms): 30 s (75 k-points, spin-polarised, light settings) and 44 s (256 k-points) on 16 vCPUs.", "The learned potential PET-OMat, finite-difference Hessian to precondition DFT's relaxation (6 atoms): 9 s on 4 vCPUs (Intel Xeon).", "VASP, rVV10 relaxation (6 atoms, 75 k-points, 3 steps): 51 s on 16 vCPUs (Intel Xeon).", "VASP, rVV10 single point with band energies (6 atoms, 147 k-points, bands at 116 k-points): 52 s on 16 vCPUs (Intel Xeon).", "Together these used 48 vCPU-minutes."]}}